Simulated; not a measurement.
{"material": "amorphous SiTiO₄ on monolayer WS₂", "family": "amorphous insulators on monolayer channels", "design": {"channel": "WS2", "host": "Si", "guest": "Ti", "share": 0.5, "nitrogen": 0}, "what": "one periodic stack of amorphous SiTiO₄ and monolayer WS₂, with two interfaces", "formula": "Ti20W12H8O84S24Si20", "method": "A stack is periodic, with one perfect trigonal prismatic sheet of 12 formula units between the two faces of a film of the insulator. The film was melted and quenched alone by the learned potential PET-MAD, with every mass set to 25 u, and four hydrogens on each face, which extra anions balance (two H₂O in an oxide). Restraints kept it within 21 Å, the anions apart, and each hydrogen on an anion near its face. That potential, with D3's dispersion, laid the sheet on the film and set the stack's height. Then r²SCAN+rVV10 relaxed its atoms for up to about eight steps at Γ, and r²SCAN at one other k-point lined up the sheet and the film's middle by the potentials at their atoms. The insulator's edges are medians over 6 cells of the glass alone, which PET-MAD quenched and r²SCAN relaxed. They are from PBE0 with 1/ε∞ of exact exchange, in one snapshot of PET-MAD's zero-point and 300 K vibrations. The sheet is cut from the 2H crystal, as r²SCAN+rVV10 relaxes that. Its edges are the free sheet's in HSE06, each moved as spin–orbit coupling moves r²SCAN's. The code is our DFT code, but for the crystal, the spin–orbit shifts and the glass's ε∞, which are VASP's.", "check_against_measurements": {"summary": "This method failed its check, against 20 barriers for holes by photoemission on MoS₂ and WS₂ of one or more layers. A change of insulator was 1.31 eV off (root mean square), where 0.5 was allowed and predicting no change gives 1.28. The values were 1.0 eV off, and the worst, one each of TiO₂ and ZnO, 2.5 eV. Three changes of channel on silica were 0.95 eV off, against 0.57. Six conduction edges by internal photoemission were from 0.4 eV too low to 1.4 eV too high. These figures are from before hydrogen was tethered to the anions in the melt. The channel's gap, which the barrier for electrons subtracts, is unchecked, as are the density, the permittivity and the bonds.", "properties": {}}, "caveats": ["The barriers rest on the dipoles of the film's faces, which the potential and the assumed amount of hydrogen set, and the standard errors leave that out. The potential feels no long-range field, and nothing keeps a film unpolarised. So a stack's barriers are for the film's middle, between faces whose own can differ by 2 eV. An insulator that is grown on a sheet may meet it quite differently, and its screening of the sheet's gap isn't included.", "A stack has a gap if r²SCAN gives it over 0.3 eV at its one k-point. The others are averaged in, and the mean is unsound if they are the majority.", "By our own rule, a cell is partly crystallised if its cations' strongest Bragg peak is over half a perfect crystal's. Glassy ones have 0.15 to 0.4 of it, and some lie between.", "The hybrid's gaps of these glasses can miss those of real films by about 2 eV either way. Silica's is 9.9 eV against a measured 8.9 (Afanas'ev and Stesmans, 2000).", "The quick quench leaves defects in some films, such as molecules of water, or silicon with under four anions."], "against_photoemission": "This very pair wasn't compared. In the check's SiO₂ on monolayer WS₂, the barrier for holes is 0.97 eV above one group's measured value. In the check's SiO₂ on multilayer WS₂, the insulator's conduction edge over the channel's valence edge is 0.59 eV above one group's measured value, and the barrier for holes is 0.85 eV above one group's measured value. This design may miss by another amount.", "this_stack": {"electron_barrier_ev": 1.142, "hole_barrier_ev": 3.346, "r2scan_gap_at_one_k_point_ev": 1.952}, "mean_of_all_stacks": {"electron_barrier_ev": 0.692, "hole_barrier_ev": 3.798, "percent_with_a_gap": 100.0}, "partly_crystallised": false, "strongest_bragg_peak_of_the_cations": 0.269, "closest_pair_across_without_hydrogen": {"atoms": "S–O", "angstrom": 2.98}, "hydrogens_on_no_anion": 0, "oxygens_with_two_or_more_hydrogens": 1, "silicons_with_under_four_anions": 0, "quench_ps": 14.1, "structure_from_learned_potential": {"lattice_angstrom": [[10.97, 0.0, 0.0], [-5.485, 9.5, 0.0], [0.0, 0.0, 26.859]], "sites_fractional": [["W", 0.1628, 0.6618, 0.0561], ["S", 0.8283, 0.3304, 0.9984], ["S", 0.8304, 0.3281, 0.1143], ["W", 0.3297, 0.9957, 0.0556], ["S", 0.9962, 0.6615, 0.9986], ["S", 0.9979, 0.664, 0.1149], ["W", 0.1632, 0.162, 0.0547], ["S", 0.8296, 0.828, 0.9975], ["S", 0.83, 0.8308, 0.1139], ["W", 0.3293, 0.4948, 0.0555], ["S", 0.9956, 0.1627, 0.9965], ["S", 0.9967, 0.1622, 0.1124], ["W", 0.4963, 0.8289, 0.0556], ["S", 0.1632, 0.4962, 0.9974], ["S", 0.1624, 0.4939, 0.1135], ["W", 0.4967, 0.329, 0.0554], ["S", 0.1629, 0.9946, 0.9971], ["S", 0.1635, 0.9973, 0.1135], ["W", 0.6638, 0.6628, 0.0562], ["S", 0.3303, 0.3294, 0.9971], ["S", 0.3294, 0.3276, 0.1127], ["W", 0.8295, 0.9956, 0.055], ["S", 0.497, 0.6617, 0.9978], ["S", 0.4955, 0.662, 0.1139], ["W", 0.6621, 0.1624, 0.0557], ["S", 0.3292, 0.8279, 0.9976], ["S", 0.3303, 0.8292, 0.1138], ["W", 0.8304, 0.4967, 0.0572], ["S", 0.4965, 0.1628, 0.9974], ["S", 0.4958, 0.1628, 0.1139], ["W", 0.9967, 0.829, 0.056], ["S", 0.666, 0.4974, 0.9989], ["S", 0.6615, 0.4957, 0.1146], ["W", 0.9962, 0.3291, 0.0552], ["S", 0.6624, 0.9957, 0.9972], ["S", 0.6633, 0.9961, 0.1131], ["O", 0.2022, 0.5809, 0.5417], ["O", 0.428, 0.5091, 0.5686], ["O", 0.4743, 0.8612, 0.8093], ["O", 0.2856, 0.4105, 0.4789], ["Ti", 0.9503, 0.7039, 0.4639], ["Si", 0.7294, 0.5218, 0.371], ["O", 0.1394, 0.9234, 0.6946], ["O", 0.1125, 0.1523, 0.4478], ["Si", 0.6421, 0.9606, 0.8134], ["O", 0.269, 0.6356, 0.2238], ["Si", 0.2067, 0.3152, 0.4315], ["O", 0.3871, 0.484, 0.7486], ["Si", 0.3572, 0.5306, 0.6946], ["Ti", 0.0397, 0.0389, 0.8048], ["Ti", 0.8525, 0.0771, 0.2534], ["O", 0.8113, 0.6937, 0.2408], ["Ti", 0.2816, 0.7661, 0.8098], ["O", 0.2058, 0.4062, 0.6742], ["Ti", 0.6796, 0.3893, 0.6613], ["O", 0.0555, 0.8097, 0.2881], ["O", 0.6818, 0.8576, 0.3178], ["O", 0.5445, 0.3589, 0.7062], ["Ti", 0.5414, 0.6786, 0.345], ["O", 0.9724, 0.1219, 0.8461], ["O", 0.6162, 0.0798, 0.3837], ["Ti", 0.7087, 0.781, 0.2563], ["O", 0.8812, 0.8884, 0.6725], ["O", 0.8175, 0.0817, 0.6231], ["O", 0.2241, 0.7894, 0.7506], ["O", 0.5488, 0.8445, 0.6102], ["Si", 0.047, 0.3767, 0.6809], ["O", 0.3504, 0.6728, 0.6944], ["O", 0.6932, 0.062, 0.8629], ["Ti", 0.0857, 0.9882, 0.2966], ["O", 0.9014, 0.3081, 0.8058], ["O", 0.628, 0.3535, 0.3762], ["O", 0.1691, 0.3538, 0.3022], ["Ti", 0.355, 0.0485, 0.5162], ["O", 0.5293, 0.139, 0.5436], ["O", 0.7014, 0.2473, 0.6355], ["O", 0.7071, 0.8582, 0.8133], ["Si", 0.8226, 0.227, 0.6089], ["O", 0.9176, 0.9588, 0.2752], ["O", 0.8332, 0.5815, 0.4189], ["Ti", 0.7338, 0.8984, 0.6409], ["O", 0.1613, 0.5904, 0.8342], ["O", 0.8575, 0.6914, 0.5217], ["O", 0.9747, 0.6487, 0.884], ["O", 0.9901, 0.8771, 0.4421], ["O", 0.673, 0.7717, 0.5003], ["O", 0.2553, 0.8838, 0.8501], ["O", 0.6386, 0.8892, 0.6964], ["O", 0.1987, 0.1486, 0.2606], ["O", 0.1218, 0.3796, 0.3994], ["Si", 0.5636, 0.3386, 0.8677], ["Si", 0.8267, 0.2291, 0.7531], ["Ti", 0.9748, 0.5095, 0.8454], ["O", 0.8364, 0.5516, 0.6849], ["O", 0.2256, 0.0871, 0.5433], ["O", 0.716, 0.9257, 0.2184], ["Ti", 0.5382, 0.4596, 0.7576], ["Ti", 0.5674, 0.8331, 0.468], ["Si", 0.9154, 0.6602, 0.2736], ["O", 0.4054, 0.1034, 0.4509], ["Si", 0.2788, 0.9371, 0.7197], ["O", 0.8696, 0.023, 0.4027], ["O", 0.7052, 0.0737, 0.7671], ["O", 0.5466, 0.636, 0.2767], ["Si", 0.2396, 0.4231, 0.3543], ["Si", 0.5558, 0.5558, 0.607], ["O", 0.11, 0.101, 0.639], ["O", 0.4747, 0.1716, 0.878], ["O", 0.292, 0.3968, 0.2139], ["O", 0.0463, 0.5068, 0.71], ["O", 0.1017, 0.6799, 0.4717], ["O", 0.2862, 0.8638, 0.5305], ["O", 0.9237, 0.5632, 0.7851], ["O", 0.9778, 0.577, 0.2411], ["O", 0.0143, 0.2172, 0.2265], ["O", 0.059, 0.0785, 0.7393], ["O", 0.2058, 0.1081, 0.8364], ["Ti", 0.878, 0.208, 0.8641], ["O", 0.8059, 0.1285, 0.3096], ["Si", 0.9052, 0.5063, 0.7293], ["O", 0.5869, 0.822, 0.4006], ["O", 0.8292, 0.5671, 0.3216], ["O", 0.5204, 0.4278, 0.9042], ["O", 0.1197, 0.2733, 0.5598], ["Si", 0.7671, 0.7506, 0.814], ["Ti", 0.7246, 0.0054, 0.3644], ["O", 0.8063, 0.2315, 0.5491], ["Ti", 0.2552, 0.4469, 0.5414], ["Si", 0.043, 0.9956, 0.6866], ["O", 0.6181, 0.4506, 0.6091], ["O", 0.3923, 0.9568, 0.6778], ["Ti", 0.3413, 0.0672, 0.8302], ["Si", 0.7862, 0.7812, 0.5411], ["O", 0.6947, 0.7141, 0.594], ["Ti", 0.4711, 0.8445, 0.6675], ["O", 0.9451, 0.2374, 0.7149], ["O", 0.3497, 0.5887, 0.3501], ["O", 0.3136, 0.3425, 0.3841], ["O", 0.6319, 0.5947, 0.3699], ["Si", 0.2398, 0.7129, 0.5047], ["Ti", 0.0823, 0.0956, 0.5729], ["Si", 0.0114, 0.0161, 0.4138], ["O", 0.0904, 0.0272, 0.3612], ["O", 0.6883, 0.6313, 0.7716], ["O", 0.7341, 0.3926, 0.8732], ["Ti", 0.5742, 0.1987, 0.4155], ["O", 0.7762, 0.3351, 0.7312], ["O", 0.9552, 0.3717, 0.8964], ["O", 0.9749, 0.3553, 0.6268], ["O", 0.3784, 0.7346, 0.4744], ["O", 0.3542, 0.0585, 0.7626], ["O", 0.7407, 0.6768, 0.869], ["O", 0.6962, 0.2631, 0.4666], ["O", 0.6348, 0.0088, 0.4916], ["Si", 0.6691, 0.1611, 0.5143], ["O", 0.4951, 0.5627, 0.6613], ["Si", 0.1735, 0.2818, 0.2499], ["O", 0.9366, 0.8487, 0.807], ["O", 0.5253, 0.3514, 0.8105], ["O", 0.9049, 0.9393, 0.5572], ["H", 0.1746, 0.6154, 0.2322], ["H", 0.9106, 0.4931, 0.224], ["H", 0.3006, 0.49, 0.2162], ["H", 0.3011, 0.7083, 0.1989], ["H", 0.7592, 0.378, 0.9063], ["H", 0.8211, 0.6661, 0.879], ["H", 0.0585, 0.7406, 0.8815], ["H", 0.5832, 0.5285, 0.8992]]}, "structure_after_r2scan": {"lattice_angstrom": [[10.97, 0.0, 0.0], [-5.485, 9.5, 0.0], [0.0, 0.0, 26.859]], "sites_fractional": [["W", 0.133, 0.5854, 0.0546], ["S", 0.7993, 0.2521, 0.9965], ["S", 0.8, 0.2512, 0.1134], ["W", 0.2996, 0.9198, 0.0541], ["S", 0.9658, 0.585, 0.9966], ["S", 0.9672, 0.5867, 0.1134], ["W", 0.1333, 0.0862, 0.0538], ["S", 0.7998, 0.7523, 0.9958], ["S", 0.7997, 0.7538, 0.1128], ["W", 0.2999, 0.419, 0.0546], ["S", 0.9662, 0.0868, 0.9954], ["S", 0.9663, 0.0851, 0.1123], ["W", 0.4664, 0.753, 0.0541], ["S", 0.134, 0.4195, 0.9961], ["S", 0.1334, 0.4191, 0.1131], ["W", 0.4662, 0.2521, 0.0545], ["S", 0.1325, 0.9187, 0.9956], ["S", 0.1332, 0.9201, 0.1126], ["W", 0.6335, 0.5865, 0.0546], ["S", 0.3006, 0.2532, 0.9956], ["S", 0.2991, 0.2513, 0.1126], ["W", 0.7993, 0.9193, 0.0539], ["S", 0.4664, 0.5863, 0.9963], ["S", 0.4667, 0.5868, 0.1129], ["W", 0.6324, 0.0854, 0.0545], ["S", 0.299, 0.7523, 0.9958], ["S", 0.3001, 0.7537, 0.1124], ["W", 0.8006, 0.4191, 0.0555], ["S", 0.4665, 0.0861, 0.9958], ["S", 0.4659, 0.0857, 0.1129], ["W", 0.9662, 0.7526, 0.0545], ["S", 0.6353, 0.4191, 0.9973], ["S", 0.6326, 0.4193, 0.1133], ["W", 0.9671, 0.2529, 0.0545], ["S", 0.6326, 0.9196, 0.9954], ["S", 0.6325, 0.9188, 0.1122], ["O", 0.2069, 0.5967, 0.5426], ["O", 0.4353, 0.5287, 0.5678], ["O", 0.4792, 0.8898, 0.8142], ["O", 0.2892, 0.4289, 0.4781], ["Ti", 0.9541, 0.7163, 0.4662], ["Si", 0.7337, 0.535, 0.3729], ["O", 0.157, 0.9509, 0.6958], ["O", 0.1229, 0.1667, 0.4485], ["Si", 0.6474, 0.9902, 0.8147], ["O", 0.2645, 0.6222, 0.2275], ["Si", 0.214, 0.3289, 0.4311], ["O", 0.3974, 0.5163, 0.7496], ["Si", 0.362, 0.5543, 0.6951], ["Ti", 0.0536, 0.0794, 0.8012], ["Ti", 0.8723, 0.0962, 0.2532], ["O", 0.8149, 0.7046, 0.2435], ["Ti", 0.2864, 0.7935, 0.8138], ["O", 0.2085, 0.4281, 0.6771], ["Ti", 0.6857, 0.4089, 0.6619], ["O", 0.0627, 0.8168, 0.2885], ["O", 0.6988, 0.8709, 0.32], ["O", 0.5498, 0.3823, 0.7053], ["Ti", 0.5478, 0.6935, 0.3453], ["O", 0.9805, 0.1625, 0.8396], ["O", 0.6275, 0.0945, 0.3828], ["Ti", 0.7176, 0.798, 0.2572], ["O", 0.8991, 0.914, 0.6734], ["O", 0.8323, 0.104, 0.6264], ["O", 0.2379, 0.8163, 0.7528], ["O", 0.566, 0.8749, 0.612], ["Si", 0.0501, 0.4008, 0.6832], ["O", 0.3587, 0.6983, 0.6918], ["O", 0.7027, 0.0906, 0.8642], ["Ti", 0.0961, 0.996, 0.2974], ["O", 0.8927, 0.3374, 0.808], ["O", 0.6346, 0.3661, 0.377], ["O", 0.1875, 0.3602, 0.3009], ["Ti", 0.3625, 0.0641, 0.5154], ["O", 0.5353, 0.1538, 0.5439], ["O", 0.7067, 0.2632, 0.637], ["O", 0.7136, 0.8897, 0.8104], ["Si", 0.8295, 0.2451, 0.6109], ["O", 0.9312, 0.9729, 0.275], ["O", 0.8324, 0.594, 0.4222], ["Ti", 0.7481, 0.9203, 0.6429], ["O", 0.1642, 0.6165, 0.8352], ["O", 0.8646, 0.7063, 0.5247], ["O", 0.9813, 0.6841, 0.8836], ["O", 0.9978, 0.8908, 0.4449], ["O", 0.6804, 0.7858, 0.5011], ["O", 0.2546, 0.9096, 0.8533], ["O", 0.6516, 0.9073, 0.6985], ["O", 0.2144, 0.1523, 0.2612], ["O", 0.1274, 0.3866, 0.3968], ["Si", 0.5736, 0.3795, 0.8667], ["Si", 0.8248, 0.2573, 0.755], ["Ti", 0.9775, 0.5407, 0.8462], ["O", 0.8398, 0.577, 0.6835], ["O", 0.2339, 0.1072, 0.5404], ["O", 0.7298, 0.9465, 0.2203], ["Ti", 0.5533, 0.497, 0.7544], ["Ti", 0.5736, 0.8455, 0.4681], ["Si", 0.919, 0.669, 0.2752], ["O", 0.4155, 0.1146, 0.4504], ["Si", 0.2949, 0.9655, 0.7228], ["O", 0.8778, 0.0348, 0.4054], ["O", 0.7, 0.1019, 0.7676], ["O", 0.5512, 0.6564, 0.2767], ["Si", 0.25, 0.4326, 0.3533], ["Si", 0.5608, 0.5729, 0.6073], ["O", 0.1268, 0.1209, 0.6361], ["O", 0.4845, 0.2119, 0.8765], ["O", 0.3175, 0.4002, 0.2138], ["O", 0.05, 0.5338, 0.71], ["O", 0.1069, 0.6931, 0.4719], ["O", 0.2923, 0.8795, 0.5303], ["O", 0.9296, 0.5953, 0.7846], ["O", 0.9707, 0.5765, 0.2432], ["O", 0.0362, 0.2273, 0.2248], ["O", 0.0835, 0.1192, 0.7354], ["O", 0.2124, 0.1407, 0.8374], ["Ti", 0.8848, 0.2402, 0.8656], ["O", 0.8263, 0.1432, 0.3111], ["Si", 0.9103, 0.5367, 0.7292], ["O", 0.593, 0.837, 0.401], ["O", 0.8374, 0.5837, 0.3251], ["O", 0.5232, 0.4645, 0.9024], ["O", 0.1232, 0.2909, 0.5593], ["Si", 0.7792, 0.787, 0.8089], ["Ti", 0.7391, 0.0216, 0.3647], ["O", 0.8109, 0.2423, 0.5509], ["Ti", 0.2607, 0.4635, 0.541], ["Si", 0.0619, 0.0234, 0.6859], ["O", 0.6239, 0.4687, 0.6086], ["O", 0.4138, 0.9892, 0.6826], ["Ti", 0.3442, 0.0937, 0.8336], ["Si", 0.793, 0.7976, 0.5426], ["O", 0.7005, 0.7327, 0.5955], ["Ti", 0.4869, 0.8731, 0.6694], ["O", 0.9472, 0.2649, 0.7188], ["O", 0.3556, 0.5998, 0.3501], ["O", 0.3252, 0.3566, 0.3853], ["O", 0.6336, 0.6052, 0.3705], ["Si", 0.2456, 0.7278, 0.505], ["Ti", 0.0913, 0.1143, 0.571], ["Si", 0.0207, 0.0289, 0.4152], ["O", 0.0963, 0.0357, 0.3623], ["O", 0.7036, 0.6717, 0.7648], ["O", 0.7434, 0.4332, 0.8748], ["Ti", 0.5848, 0.2115, 0.4156], ["O", 0.7796, 0.3651, 0.731], ["O", 0.9629, 0.4062, 0.8966], ["O", 0.9804, 0.3762, 0.6284], ["O", 0.3842, 0.748, 0.4748], ["O", 0.3638, 0.0863, 0.7663], ["O", 0.7521, 0.7097, 0.8629], ["O", 0.706, 0.2762, 0.4671], ["O", 0.6395, 0.0212, 0.4919], ["Si", 0.675, 0.1737, 0.5151], ["O", 0.4976, 0.5793, 0.6612], ["Si", 0.1939, 0.2877, 0.2489], ["O", 0.9485, 0.8897, 0.8017], ["O", 0.5488, 0.4002, 0.8089], ["O", 0.9116, 0.957, 0.5576], ["H", 0.1709, 0.595, 0.2396], ["H", 0.9181, 0.5292, 0.2138], ["H", 0.3224, 0.4918, 0.2153], ["H", 0.2833, 0.6919, 0.2022], ["H", 0.7678, 0.4369, 0.9097], ["H", 0.8325, 0.7, 0.8742], ["H", 0.0669, 0.7754, 0.8815], ["H", 0.5823, 0.5655, 0.8975]]}, "definitions": "The barrier for holes is the channel's valence edge less the insulator's, and that for electrons is the insulator's conduction edge less the channel's. By our own rule, the glass's valence edge passes over one filled level for every 20 anions, which in oxides usually puts it 0.2 to 0.7 eV under the highest, and with nitrogen can put it further. Its conduction edge passes over up to as many empty levels that are spread over fewer than ten atoms.", "run_times": ["r²SCAN and HSE06 on the channel in our DFT code, 2 runs (3 to 12 atoms): 22 to 28 s each on 16 vCPUs (AMD EPYC, Intel Xeon).", "melt, quench and vibrations of the glass with PET-MAD, 6 runs (108 atoms): 1,523 to 1,794 s each on 4 vCPUs (AMD EPYC).", "r²SCAN relaxation of the glass in our DFT code, 6 runs (108 atoms): 120 to 545 s each on 16 vCPUs (AMD EPYC, Intel Xeon).", "levels of the glass in our DFT code, once with HSE06 and twice with dielectric-dependent PBE0, 6 runs (108 atoms): 301 to 599 s each on 16 vCPUs (AMD EPYC, Intel Xeon).", "melt and quench of the film with PET-MAD, 16 runs (132 atoms): 2,053 to 3,005 s each on 4 vCPUs (AMD EPYC).", "relaxation of the sheet on the film with PET-MAD and D3, 16 runs (168 atoms): 246 to 609 s each on 4 vCPUs (AMD EPYC, Intel Xeon).", "r²SCAN+rVV10 relaxation of the stack in our DFT code, 16 runs (168 atoms): 70 to 184 s each on 16 vCPUs (AMD EPYC, Intel Xeon)."]}